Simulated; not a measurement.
{"formula": "SrCuSeF", "space_group": "P4/nmm", "property": "point defect", "of": {"defect": "Tm on Sr's site"}, "method": {"name": "r²SCAN supercell at one k-point, searched from several starting structures in PBEsol, corrected for its size, and set against HSE06's band edges, with the 4f electrons of Tm held in the core, as many as Tm³⁺ has", "program": "VASP 6.6.1, with our DFT code for the band edges and the permittivity, and pydefect 0.10.1 for the correction", "known_error": "This sort of defect wasn't checked systematically, but donors' levels deeper than 0.1 eV were 0.4 eV from measured ones on average, and anion vacancies' 0.6 eV; any level at which the 4f shell of Tm gains or loses an electron is missing, and so is any charge that needs one; formation energies were 0.5 eV off for Schottky and Frenkel pairs, nearly all in halides, and a like calculation of neutral oxygen vacancies was 0.8 eV off."}, "notes": ["Charges from +1 to −1 were calculated, in a supercell of 64 atoms whose images lie 11.5 Å apart. There, at one mean-value k-point, away from Γ, VASP relaxed eight defect structures with PBEsol, and then, with r²SCAN, the best at each charge that the defect held. A relaxation stops, often at its first step in the second functional, once it is predicted to gain under 4 meV more in the first or 8 meV in the second, and that gain is counted. One that runs out of steps may have up to 50 meV left. The size correction (after Kumagai and Oba) uses a static permittivity of 11.5 to 12.7 by axis.", "The competing phases have Tm only as trivalent, so a real phase with another valence could raise the defect's least cost.", "F₂ is taken as no richer than at 1000 K and 1 bar, and all else is at 0 K.", "This Tm has its usual valence at a charge of +1, so at −1 the last electrons may be trapped on the host's atoms beside it. Only the nearest neighbours are listed, so longer bonds may be left out. HSE06 often makes so wide a gap too narrow, by a few tenths of an eV or, in the widest, by over 2 eV, so levels may lie further from one edge or both than is given, and one just inside the true gap may be missed. The edges' error also passes into the formation energies of charged states, and of those with a shallow or localised carrier.", "The remaining notes are on the crystal's structure and ground state.", "r²SCAN puts Cu's and Ag's filled d levels too high, so such a compound's gap is typically 0.6 to 1.1 eV too narrow, and can close."], "caution": "Some of these results are doubtful; see the notes after them.", "values": {"host_band_gap_eV": 2.49, "stable_charges": [1], "further_charges_may_be_stable": true, "transition_levels": [], "formation_energy_with_fermi_level_at_valence_band_top_eV": {"+1": 0.56}, "formation_energy_with_fermi_level_in_mid_gap_eV": 1.8, "growth_for_these_energies": {"favours_the_defect": "most", "chemical_potentials_from_elements_at_0_K_eV": {"Tm": -5.49, "Sr": -4.27}, "in_equilibrium_with": ["elemental Cu", "solid Cu₃Se₂ from the Materials Project", "solid SrSe from the Materials Project", "solid Sr₄Tm₃F₁₇ (structure by analogy)"]}}, "structure": {"origin_choice": 2, "cell": {"a": 4.05, "c": 8.846}, "sites": [["Sr", "2c", 0.25, 0.25, 0.3392], ["Cu", "2a", 0.75, 0.25, 0], ["Se", "2c", 0.25, 0.25, 0.8318], ["F", "2b", 0.75, 0.25, 0.5]], "relaxed_in": "r²SCAN", "starting_structure": "a calculated one from the Materials Project"}, "ground_state": {"method": "r²SCAN", "program": "our DFT code", "energy_above_hull_meV_per_atom": 0, "magnetic_order": "none"}, "notes_on_the_results": {"notes": ["Aligned by the mean electrostatic potential, HSE06's valence-band top lies 0.64 eV below r²SCAN's, and its conduction-band bottom 0.09 eV above r²SCAN's, whose gap is 1.76 eV with the supercell's settings. Unless it is said below, a deep level stays put while those edges move, so its depth changes by that edge's shift.", "At a charge of +1, it has 4 F at 2.20 Å and 4 Se at 3.18 Å, where Sr had 4 F at 2.47 Å and 4 Se at 3.24 Å. At a charge of −1, it has 4 F at 2.14 to 2.27 Å and 4 Se at 2.76 to 3.27 Å, where Sr had 4 F at 2.47 Å and 4 Se at 3.24 Å, and 2 Cu atoms have moved 1.0 to 1.2 Å off their sites.", "The 4f electrons of Tm are held in the core, so any band edge, level or trapping that they would bring is left out. At a charge of −1 the extra electrons spread widely from each of the search's usual starting structures that settled in PBEsol, whose conduction band lies too low. So two distorted starting structures were relaxed again at a k-point where that band lies 0.41 eV higher. The lowest structure that kept those electrons localised was relaxed in r²SCAN at the usual k-point, and kept them there too.", "At a charge of −1, but for the move of the conduction-band bottom to HSE06's, electrons are bound hardly more deeply than in the perfect crystal, if at all, and may lie on the host. So that charge isn't counted. Whether a charge more negative than +1 is stable isn't known, since that turns on an energy that this method can't give.", "These numbers aren't settled, and are only for information. With the Fermi level at the valence-band top, the formation energy came out at 5.36 eV at a charge of −1. Counted from the valence-band top, the runs put the level (+1/−1) at 2.40 eV."]}, "run_times": {"this_property": ["Our DFT code, r²SCAN single point (8 atoms, 64 k-points): 6 s on 4 vCPUs (AMD EPYC).", "Our DFT code, HSE06 single point (8 atoms, 64 k-points): 15 s on 16 vCPUs (AMD EPYC).", "Our DFT code, r²SCAN single point with band energies (8 atoms, 128 k-points, bands at 4 k-points): 8 s on 4 vCPUs (AMD EPYC).", "Our DFT code, r²SCAN DFPT Γ-point phonons, permittivity and Born charges with their ground state (8 atoms, 100 k-points, further k-points of its own for the field's response): 36 s on 16 vCPUs (AMD EPYC).", "pydefect, finite-size charge corrections, 9 runs: 2 to 4 s each on 4 vCPUs (Intel Xeon), summing to 25 s.", "Its runs, timed or not, include those on the perfect crystal, and any on an element, but not those behind its hull of competing phases."]}}